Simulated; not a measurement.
{"formula": "TiVBr6", "space_group": "P-31m", "property": "Bader charges", "method": {"name": "r²SCAN+U+rVV10 (U = 1.4 eV on Ti and 1 eV on V), with Bader's analysis of the density", "program": "our DFT code", "known_error": "In our tests on over 100 crystals, our DFT code's and VASP's mean charges of an element differed by 0.01 e in the median, and by about 0.3 e at most, in perchlorates, where our DFT code's match a calculation with all the electrons."}, "notes": ["A Bader charge is not an oxidation state: in a salt it's usually smaller, and in an alloy it also counts how the atoms share the space.", "Our own script averages the atoms' charges, and gives any maximum of the density on a bond between two like atoms of a non-metal or metalloid to those atoms.", "The remaining notes are on the crystal's structure and ground state.", "In our tests on five chlorides and bromides, the gap in r²SCAN with a U was up to 1.5 eV too narrow.", "r²SCAN+U+rVV10 can choose the wrong magnetic order, or give one to a crystal that really has none."], "values": {"mean_charges_e": {"Ti": 1.93, "V": 1.4, "Br": -0.55}, "mean_basin_volumes_Å3": {"Ti": 9.1, "V": 11.2, "Br": 34.5}}, "structure": {"cell": {"a": 6.516, "c": 6.189}, "sites": [["Ti", "1a", 0, 0, 0], ["V", "1b", 0, 0, 0.5], ["Br", "6k", 0.3127, 0, 0.2418]], "relaxed_in": "r²SCAN+U+rVV10 (U = 1.4 eV on Ti and 1 eV on V)", "starting_structure": "a calculated one from the Open Quantum Materials Database"}, "ground_state": {"method": "r²SCAN+U+rVV10", "program": "our DFT code", "energy_above_hull_meV_per_atom": 20, "magnetic_order": "antiferromagnetic"}, "run_times": {"this_property": ["Our DFT code, r²SCAN+U+rVV10 single point with Bader charges (16 atoms, 96 k-points, spin-polarised): 42 s on 16 vCPUs (Intel Xeon)."]}}